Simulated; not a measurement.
{"formula": "Ni7PtSi8", "space_group": "P-1", "property": "relaxed structure and formation energy", "method": {"name": "r²SCAN", "program": "dft", "known_error": "On alloys and other crystals with few anions or none in our tests, it missed measured formation enthalpies by 0.05 eV per atom and volumes by 1.5% on average. Its competing phases and elements may have used one too. Put on one zero, their energies agreed within 0.13 meV per atom in nine of ten, but about one magnetic run in fifty ended in another state."}, "notes": ["A learned potential took the relaxation's first steps, and DFT finished it. No distortion of lower symmetry was looked for, except any that an order of spins or orbitals brings, so the crystal may be unstable against one.", "The values with spin–orbit coupling rest on a further run, with no atom moved. All the others leave it out.", "The hull is built from a list of measured and predicted phases of these elements, in the same method. Most of those were relaxed by a learned potential and then loosely by DFT, which in a few left the potential's cell as it was.", "In our tests the cohesive energies of 22 transition metals missed by 0.4 eV per atom on average, and a compound carries its elements' errors in proportion.", "The states at the Fermi level are averaged over about 0.1 eV.", "A label such as Ni1 counts that element's sites, in the structure's order.", "The formation energy is relative to ferromagnetic fcc Ni, fcc Pt and diamond Si.", "Our list of phases has no other structure of this formula, so none was compared."], "values": {"formation_energy_eV_per_atom": -0.498, "energy_above_hull_meV_per_atom": 6, "cohesive_energy_eV_per_atom": 5.22, "band_gap_eV": 0.0, "states_at_fermi_level_per_eV_per_atom": 0.27, "unenhanced_sommerfeld_coefficient_mJ_per_K2_per_mol_of_atoms": 0.63, "density_g_per_cm3": 6.99, "volume_Å3_per_atom": 12.34, "magnetic_order": "none", "formation_energy_with_spin_orbit_eV_per_atom": -0.496, "band_gap_with_spin_orbit_eV": 0.0, "states_at_fermi_level_with_spin_orbit_per_eV_per_atom": 0.27, "dimensions_of_bonding": 3, "is_polar": false, "nearest_neighbours_Å": {"Ni–Si": 2.24, "Pt–Si": 2.37}, "neighbours": {"Ni1, Ni5 and Ni7": "6 Si at 2.24 to 2.44 Å and 4 Ni at 2.66 to 2.74 Å", "Ni2, Ni3, Ni4 and Ni6": "6 Si at 2.26 to 2.47 Å, 3 Ni at 2.64 to 2.78 Å and 1 Pt at 2.69 to 2.76 Å", "Pt": "6 Si at 2.37 to 2.50 Å and 4 Ni at 2.69 to 2.76 Å", "Si1, Si2 and Si3": "5 Ni at 2.24 to 2.47 Å, 1 Pt at 2.41 to 2.50 Å and 2 Si at 2.61 to 2.73 Å", "Si4": "4 Ni at 2.28 to 2.45 Å, 2 Pt at 2.40 and 2.48 Å and 1 Si at 2.73 Å", "Si5, Si6 and Si8": "6 Ni at 2.26 to 2.43 Å and 2 Si at 2.62 to 2.67 Å", "Si7": "5 Ni at 2.28 to 2.47 Å, 1 Pt at 2.37 Å and 2 Si at 2.66 and 2.67 Å"}, "shortest_distances_of_other_pairs_Å": {"Pt–Pt": 3.9}, "lowest_mixture_of_other_formulas": [{"formula": "NiSi", "space_group": "Pnma", "share_of_atoms": 0.75, "formation_energy_eV_per_atom": -0.475, "structure_is_from": "the Materials Project"}, {"formula": "NiPtSi2", "space_group": "P2_1/m", "share_of_atoms": 0.25, "formation_energy_eV_per_atom": -0.589, "structure_is_by_analogy": true}], "energy_above_that_mixture_meV_per_atom": 6}, "structure": {"cell": {"a": 7.656, "b": 7.673, "c": 8.5, "alpha": 114.29, "beta": 114.22, "gamma": 95.03}, "sites": [["Ni", "2i", 0.0292, 0.3394, 0.3762], ["Ni", "2i", 0.1637, 0.9691, 0.6253], ["Ni", "2i", 0.2244, 0.914, 0.1265], ["Ni", "2i", 0.279, 0.5909, 0.8706], ["Ni", "2i", 0.3424, 0.53, 0.3794], ["Ni", "2i", 0.4132, 0.2199, 0.1277], ["Ni", "2i", 0.4682, 0.1573, 0.6195], ["Pt", "2i", 0.0911, 0.2807, 0.8744], ["Si", "2i", 0.066, 0.6376, 0.386], ["Si", "2i", 0.1123, 0.1903, 0.1305], ["Si", "2i", 0.1407, 0.067, 0.3815], ["Si", "2i", 0.2114, 0.6211, 0.1369], ["Si", "2i", 0.3071, 0.8889, 0.8759], ["Si", "2i", 0.3626, 0.4452, 0.6254], ["Si", "2i", 0.4018, 0.3054, 0.8744], ["Si", "2i", 0.4431, 0.8617, 0.6256]], "relaxed_in": "r²SCAN", "before_relaxation": {"source": "an ordered model of a disordered alloy, made by putting other elements into a structure from the Materials Project or the Crystallography Open Database and relaxing it with the learned potential PET-OMat", "space_group": "P-1", "cell": {"a": 7.824, "b": 7.838, "c": 8.445, "alpha": 115.22, "beta": 115.11, "gamma": 94.71}, "sites": [["Ni", "2i", 0.0289, 0.3396, 0.3769], ["Ni", "2i", 0.1637, 0.9683, 0.6248], ["Ni", "2i", 0.224, 0.914, 0.1284], ["Ni", "2i", 0.2771, 0.5895, 0.8696], ["Ni", "2i", 0.3436, 0.5304, 0.3808], ["Ni", "2i", 0.4133, 0.2204, 0.1284], ["Ni", "2i", 0.4665, 0.1561, 0.6176], ["Pt", "2i", 0.0908, 0.2798, 0.8737], ["Si", "2i", 0.0706, 0.6341, 0.3862], ["Si", "2i", 0.1155, 0.1876, 0.131], ["Si", "2i", 0.1367, 0.0707, 0.3822], ["Si", "2i", 0.2089, 0.6247, 0.1383], ["Si", "2i", 0.3102, 0.8861, 0.8771], ["Si", "2i", 0.3657, 0.4409, 0.6255], ["Si", "2i", 0.3983, 0.3089, 0.8748], ["Si", "2i", 0.44, 0.8653, 0.6264]]}}, "notes_on_the_results": {"notes": ["No lower state came from starting with parallel spins."]}, "run_times": {"relaxation_and_ground_state": ["The learned potential PET-OMat, first guess at the structure, which DFT may not use (32 atoms): 8 s on 4 vCPUs (Intel Xeon).", "r²SCAN single point (32 atoms, 3×3×3 k-mesh, spin-polarised): 92 s on 4 vCPUs (Intel Xeon Platinum 8488C).", "r²SCAN single point (32 atoms, 100 k-points, spin-polarised, light settings): 4 s on one H100 GPU.", "r²SCAN single point, 3 runs (32 atoms): from 22 s (100 k-points, light settings) to 94 s (294 k-points) on 16 vCPUs, summing to 2.5 min.", "r²SCAN relaxation, 2 runs (32 atoms): 6 s (5×5×5 k-mesh, 7 steps) and 6 s (294 k-points, 4 steps) on one H100 GPU.", "r²SCAN single point with band energies (32 atoms, 5×5×5 k-mesh, bands at 373 k-points): 2.0 min on 16 vCPUs (Intel Xeon).", "r²SCAN single point with density of states (32 atoms, 4×4×4 k-mesh, 8×8×8 k-mesh for the density of states): 4 s on one H100 GPU.", "r²SCAN+SOC single point with density of states (32 atoms, 4×4×4 k-mesh, 8×8×8 k-mesh for the density of states): 9 s on one H100 GPU.", "Together these used 79 vCPU-minutes and 29 s of an H100."]}}